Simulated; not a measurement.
{"step": "Al(C2H5)Cl2* → AlCl2* + C2H5*", "face": "Al₃Sc(111)", "about": "Part of a network of reactions for the thermal atomic layer deposition of Al3Sc on itself. The slab was cut from the crystal at rev-vdW-DF2's lattice (a = 4.094 Å), and is 7.3 Å thick, with its lowest 50% of atoms held and Al and Sc outermost. In rev-vdW-DF2 it had the lowest surface energy of 9 endings of 5 low-index faces that aren't polar, each in its smallest cell, at chemical potentials midway between those of the film's equilibria with its two neighbouring solids. In rev-vdW-DF2's tests of this slab with Cl, CO and an adatom, a finer k-mesh than the energies' moved an energy of adsorption by up to 0.03 eV (2.3%), a wider cell (where the site was the same) by 0.04 eV (2.8%), and more held layers by 0.11 eV (7.6%), where the percentages are of those energies' mean size.", "method": "Plane-wave PAW DFT in our DFT code. rev-vdW-DF2 made the structures and vibrations, from starts that learned potentials proposed, and r²SCAN+rVV10, optB88-vdW and RPBE are single points on those structures. optB88-vdW is close kin to rev-vdW-DF2, so their agreement shows little, and RPBE has no dispersion, so it binds large fragments too weakly. A star marks what is adsorbed. Each fragment is alone in its cell on a clean face, where a film that grows is crowded and rough. Energies are electronic, with no zero-point energy unless they say so. The slab is Al48Sc16, with its lowest 32 atoms held, in a cell of 1.16 nm² by 25 Å, with a dipole correction. Its k-mesh is 2×2 shifted for structures and 3×3 shifted for energies, which are extrapolated from a Gaussian smearing of 0.2 eV. Each energy had a search for lower electronic states. rev-vdW-DF2's also tested for a magnet, and the other methods have spin only where it found one. Wavenumbers are with the slab held still, so by the reduced mass the stretch of a bond to one of its atoms is too low, by up to about half where that atom is much the lighter. Reactants and products are each at their lowest found, and apart, from runs that aren't among those timed here. Free molecules and solids were relaxed in rev-vdW-DF2 too, in cells and meshes of their own, and each method has one cutoff for them and the slab. Atoms count as bonded within 1.22 times the sum of their covalent radii plus 0.1 Å, and hollows of different stacking aren't told apart.", "search": "The learned potential PET-MAD began 18 scans and 40 guesses with the bonds half made, and refined the lowest, which it also tried at 24 other places. Another learned potential climbed from 32 copies of the lowest tops. DFT tried 4 of the lowest paths, and a lower one may exist. Moves between sites and conformers are taken to be faster than the step. One calculator jumped between all these structures, which is the likely cause of any warning on its trajectory's energy.", "known_errors": ["Against 15 barriers of small molecules on Ru, Rh, Ir and NiAl, derived from measurements (three are those of functionals that match molecular beams, one of them RPBE), the mean absolute error was 0.41 eV (46% of the mean size) in rev-vdW-DF2, 0.50 (55%) in r²SCAN+rVV10, 0.35 (39%) in optB88-vdW and 0.16 (18%) in RPBE. On average rev-vdW-DF2 put the 7 from the gas 0.56 eV (77%) too low, the 5 splittings on the surface 0.29 eV (31%) too low and the 3 recombinations 0.28 eV (22%) too high. In rev-vdW-DF2, 29 differences between them of over 0.2 eV (0.87 on average) were 58% off, and 86% had the right sign. So rev-vdW-DF2 missed our pass mark (0.2 eV and 25%, with differences under 50% off and 85% right in sign). RPBE met it. Trends between faces are barely tested. No measured case had a halogen, a precursor or a large ligand, or was on Mo or a silicide.", "In all 26 whole reactions that were checked against tabulated enthalpies (of metal halides, carbonyls and RuO₄), all four methods put the way from the gaseous precursor to the film too far uphill, by a mean 1.6 to 1.9 eV a molecule (47% to 57% of the mean size). Their spread doesn't show this error, and how it's shared among the steps is unknown.", "A random 162 steps were searched again on PET-MAD alone, about three times as hard and from another seed. In rev-vdW-DF2 its top was over 0.1 eV lower (about 14% of a typical barrier) in 24, and that much higher in 11. Only 10 of the lower ones were converged saddles that lead to the products, and those were at most 0.5 eV lower.", "As a test of the program alone, VASP made r²SCAN+rVV10 single points on the same structures for 1099 steps of smaller fragments without spin. Its barriers differed from our DFT code's by a mean 0.004 eV (0.6% of their mean size), and by at most 0.03."], "outcome": "The top is a saddle that was converged on DFT's forces, with a negative curvature along its mode. DFT relaxations from its two sides gave the structures before and after it. Those could stop at 0.05 eV/Å, so either may be a shelf and no true minimum.", "top_above_the_reactants_eV": {"rev-vdW-DF2": 0.83, "r²SCAN+rVV10": 0.77, "optB88-vdW": 0.87, "RPBE": 0.88, "range": "0.11 eV, 13% of their mean size (0.10 eV without RPBE)"}, "top_above_the_free_molecule_eV": {"rev-vdW-DF2": -0.98, "r²SCAN+rVV10": -1.09, "optB88-vdW": -0.99, "RPBE": 0.15, "range": "1.24 eV, 155% of their mean size (0.11 eV without RPBE)", "signs": "differ, but only by RPBE's"}, "reaction_energy_eV": {"rev-vdW-DF2": 0.21, "r²SCAN+rVV10": 0.11, "optB88-vdW": 0.27, "RPBE": 0.21, "range": "0.16 eV, 80% of their mean size (0.16 eV without RPBE)", "signs": "agree"}, "rates": {"about": "By transition-state theory, at kT/h over the highest in free energy of the top and the two sides, with no tunnelling, diffusion or count of equivalent paths. Where two fragments meet, a constant is per site, and is to be multiplied by both coverages. The adsorbate's atoms vibrate harmonically on a rigid slab, with imaginary modes and those under 50 cm⁻¹ raised to that, which understates the entropy of what is loosely bound.", "°C": [200, 300, 400], "forward": {"rev-vdW-DF2_zero_point_change_to_the_top_eV": -0.02, "rev-vdW-DF2_prefactor_over_the_top_at_300_°C_per_s": "8.4e+11", "log10_rate_constant_per_s": {"rev-vdW-DF2": [3.3, 4.8, 5.9], "r²SCAN+rVV10": [3.9, 5.3, 6.3], "optB88-vdW": [2.9, 4.4, 5.6], "RPBE": [2.8, 4.4, 5.5], "range": [1.1, 0.9, 0.8], "range_without_RPBE": [1.0, 0.9, 0.7]}}, "backward": {"rev-vdW-DF2_zero_point_change_to_the_top_eV": -0.01, "rev-vdW-DF2_prefactor_over_the_top_at_300_°C_per_s": "2.5e+12", "log10_rate_constant_per_s": {"rev-vdW-DF2": [5.9, 7.0, 7.8], "r²SCAN+rVV10": [5.4, 6.6, 7.5], "optB88-vdW": [6.1, 7.2, 8.0], "RPBE": [5.4, 6.6, 7.5], "range": [0.7, 0.6, 0.5], "range_without_RPBE": [0.7, 0.6, 0.5]}}, "from_the_gas": {"about": "Of an ideal gas that is trapped at every collision, and then either leaves or takes this step, on 15 sites a nm².", "collisions_per_site_and_s_at_10_Pa": [7200.0, 6500.0, 6000.0], "log10_chance_per_collision": {"rev-vdW-DF2": [0.0, 0.0, 0.0], "r²SCAN+rVV10": [0.0, 0.0, 0.0], "optB88-vdW": [0.0, 0.0, 0.0], "RPBE": [-7.4, -7.0, -6.7], "range": [7.4, 7.0, 6.7], "range_without_RPBE": [0.0, 0.0, 0.0]}}}, "in_rev-vdW-DF2": {"apart": {"Al(C2H5)Cl2*": "Al to 2 Al and 1 Sc; Cl to 1 Al and 1 Sc; Cl to 1 Sc", "AlCl2*": "Al to 2 Al and 1 Sc; Cl to 1 Sc", "C2H5*": "C to 1 Al and 1 Sc; C to 1 Sc"}, "along_the_path": {"before": {"eV_against_the_top_on_the_structures_mesh": -0.79, "parting_Al1–C2_Å": 1.98, "bonded": "Al to 2 Al and 1 Sc; Cl to 1 Sc; Cl to 1 Al"}, "top": {"eV_against_the_top_on_the_structures_mesh": 0.0, "parting_Al1–C2_Å": 2.63, "bonded": "Al to 2 Al and 1 Sc; C to 1 Al; C to 1 Sc; Cl to 1 Sc"}, "after": {"eV_against_the_top_on_the_structures_mesh": -0.63, "parting_Al1–C2_Å": 4.34, "bonded": "Al to 2 Al and 1 Sc; C to 1 Al and 1 Sc; C to 1 Sc; Cl to 1 Sc"}}, "at_the_top": {"bonds_to_the_slab_Å": {"Al1–Al(s)": [2.54, 2.88], "Al1–Sc(s)": [3.0], "C2–Al(s)": [2.16], "C5–Sc(s)": [2.67], "Cl9–Sc(s)": [2.71]}, "own_bonds_Å": {"C2–C5": 1.53, "Al1–Cl9": 2.22, "Al1–Cl10": 2.13}, "bader_charge_e": -1.3, "bader_charges_e": {"Al1": 1.1, "C2": -0.64, "C5": -0.05, "Cl9": -0.82, "Cl10": -0.81}, "work_function_eV": {"clean": 4.43, "with_it": 4.54}, "d_band_centre_of_the_bonded_atoms_when_clean_eV": 1.95, "largest_move_of_a_slab_atom_Å": 0.18, "wavenumbers_cm-1": "139i 43 57 71 83 115 126 147 176 207 217 313 329 387 496 506 896 933 971 1155 1283 1319 1337 1442 1474 2758 2791 2853 2943 2970", "structure_Å": "Al1 0.00 0.00 2.11; C2 -2.13 -1.54 2.20; H3 -1.70 -0.85 2.97; H4 -1.74 -2.53 2.47; C5 -3.64 -1.49 2.50; H6 -3.87 -1.58 3.57; H7 -4.11 -0.53 2.18; H8 -4.17 -2.35 2.03; Cl9 1.40 -1.63 2.66; Cl10 -0.37 1.24 3.81; Sc(s) 1.46 -1.48 -0.05; Al(s) -1.45 -1.53 0.15; Al(s) 0.04 1.10 -0.18; Sc(s) -4.33 -1.47 -0.09"}}, "notes": ["No barrier was sought between the gas and its adsorbed state."], "run_times": ["a search for a fragment's poses with the learned potential PET-MAD (74 atoms): 742 s on 16 vCPUs (Intel Xeon).", "a search for a step's saddles with the learned potential PET-MAD (74 atoms): 782 s on 16 vCPUs (Intel Xeon).", "rev-vdW-DF2 search for a saddle and its ends in our DFT code, with the learned potential PET-MAD choosing the steps, 2 runs (74 atoms): 514 to 1,132 s each on 16 vCPUs (Intel Xeon).", "rev-vdW-DF2 relaxation of a slab in our DFT code (64 atoms): 17 s on 16 vCPUs (AMD EPYC).", "rev-vdW-DF2 single point on a slab in our DFT code, with a search for lower electronic states, 3 runs (64 to 74 atoms): 14 to 118 s each on 16 vCPUs (AMD EPYC).", "r²SCAN+rVV10 single point on a slab in our DFT code, with a search for lower electronic states, 2 runs (64 to 74 atoms): 59 to 72 s each on 16 vCPUs (AMD EPYC).", "optB88-vdW single point on a slab in our DFT code, with a search for lower electronic states, 2 runs (64 to 74 atoms): 23 to 45 s each on 16 vCPUs (AMD EPYC, Intel Xeon).", "RPBE single point on a slab in our DFT code, with a search for lower electronic states, 2 runs (64 to 74 atoms): 12 to 63 s each on 16 vCPUs (AMD EPYC, Intel Xeon).", "searches for saddles and their ends with a learned potential, and not DFT (74 atoms): 20 s on one shared H100.", "rev-vdW-DF2 force constants of an adsorbate by finite differences in our DFT code, 2 runs (74 atoms): 468 to 744 s each on 16 vCPUs (Intel Xeon)."]}